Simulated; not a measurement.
{"material": "amorphous SiO₂/largely crystalline HfO₂ with an oxide layer of 50% Dy and 50% Zr, at 10.9×10¹⁴ cations/cm²", "family": "thinner and thicker dipole layers between amorphous silica and largely crystalline hafnia", "design": {"dopant": "Dy", "codopant": "Zr", "share": 50, "cations": 12}, "added_cations_1e14_per_cm2": {"Dy": 5.44, "Zr": 5.44}, "method": "Learned potentials made this structure. NEP89 quenched the two films, and PET-MAD relaxed them, and then, with every mass set to 25 u, melted the middle of the stack at 5000 K, held it at 3200 K for 4.5 ps, cooled it to 1400 K in 9 ps and then to 100 K, and relaxed it. r²SCAN in our DFT code at 500 eV (PAW, Γ point, dipole correction) then relaxed it for up to 12 steps, towards 0.12 eV/Å. Atoms tagged 0 stayed where the potentials put them, and those tagged 2 moved as one body. The undoped stacks' and crystalline oxides' values were calculated beforehand in our DFT code, with the same PAW files. A threshold shift is the vacuum step of a blank, which is the same stack with a layer of HfO₂, less this stack's. The learned potential is poor for open 4f shells, so it melted Y in place of Dy, and only the DFT relaxation tells the two apart. There Dy is trivalent, with its 4f electrons held in the core, so their levels are left out of the gap. The blank's layer has as many cations as this one. What HSE06 adds to the blank is taken from a blank with eight. No cell was tested for whether bonds still join the silica to the hafnia.", "check_against_measurements": "At this dose the method failed its check. With La, Al and Y, mean shifts from the blank were 0.37 V off, where predicting no shift gives 0.29, though the three came out in the measured order. From the stack with no layer, which wasn't the check's zero, they were 0.20 V off. The measured values were interpolated or scaled from other doses, and the other elements and quantities are unchecked at this one. Measured with Dy alone, in other stacks: about −0.25 V from a 1 nm cap, of which an unknown share reached the interface (Van Elshocht et al., Journal of Vacuum Science and Technology B 27, 209, 2009). No measured shift was compared for Zr.", "limits": "There is no silicon channel, gate metal or fixed charge, and the layer was put at the interface by hand. The potentials have no explicit long-range electrostatics. PET-MAD's energies favour large dipoles more than r²SCAN's do, so it probably exaggerates differences between layers. The slab's free faces can set its gap. The melt's height is fixed by an assumed volume for each oxide, which the added thickness mostly repeats.", "note": "This is one small glass. Its step scatters from glass to glass by 0.6 to 1.2 V, depending on the layer, so only the mean of many is a prediction. A state's shares are as our DFT code divides it among the atoms, and another division would give other shares.", "caution": "Some of these results are doubtful; see the notes after them.", "zero_of_the_shifts": "The blank only adds HfO₂ to HfO₂, which should shift nothing, yet its vacuum step lies 0.41 ± 0.05 V from that of the stack with no layer, for an unknown cause. So the zero of these shifts is unsure by about that much, and those from the blank were mostly more negative than the measured ones. This layer's mean shift is negative from the blank and positive from the stack with no layer, so the calculation doesn't show which way it moves a threshold.", "threshold_shift_of_all_cells_V": {"mean": -0.297, "standard_error": 0.068, "cells": 128, "mean_from_the_stack_with_no_layer": 0.113}, "r2SCAN": {"vacuum_step_hafnia_less_silica_eV": -1.235, "slab_gap_eV": 3.698, "highest_filled_state_shares": {"O": 0.94, "Si": 0.04, "Hf": 0.0, "Zr": 0.01, "Dy": 0.01}, "lowest_empty_state_shares": {"O": 0.39, "Si": 0.0, "Hf": 0.49, "Zr": 0.11, "Dy": 0.01}, "threshold_shift_V": -0.747, "largest_force_left_eV_per_angstrom": 0.144, "dopants": {"Dy": {"effective_coordination_number": 5.08, "oxygen_bond_angstrom": 2.249, "share_of_its_oxygens_on_Si": 0.47, "share_of_its_oxygens_on_Hf": 0.33}, "Zr": {"effective_coordination_number": 5.42, "oxygen_bond_angstrom": 2.098, "share_of_its_oxygens_on_Si": 0.23, "share_of_its_oxygens_on_Hf": 0.54}}, "Si_O_Si_bridges": 41, "oxygens_on_one_Si": 14, "O_O_bonds": 0}, "structure_from_the_learned_potentials": {"cell_angstrom": [10.5, 10.5, 30.0], "elements": "O O O O Si O Si O O O O O Si O O Si Si Si O Si Si O O O Si O Si O O Si O O O Si O O O O O Si Si O O Si O O O O O Si Si O O O O O O Si Si O Si O O O Si Si O O Si O O Si O O Hf Hf O O O O O O O O O Hf Hf O Hf O Hf Hf Hf Hf O O Hf O Hf O O O O O O O O Hf Hf O Hf Hf Hf O O O Hf O O O O O O Hf O Hf O O O O O O Hf Hf O O O Hf O O O O Hf Hf O O O Zr O O O Dy Zr O Dy O O O Dy O Dy O O O O O O O O Zr Dy O Zr Zr Zr Dy O", "tags": "101100001101111010111001000011101101111100010001011101000000111001010010112112121122211212111222212212111212222211222221211211111212212111122212111111111111111111111111111111111", "positions_angstrom": [[3.379, 8.11, 10.048], [8.443, 6.073, 7.641], [6.234, 4.561, 11.99], [6.698, 7.092, 12.047], [9.724, 2.888, 8.122], [2.887, 0.908, 7.827], [4.263, 3.494, 6.795], [10.034, 6.24, 5.631], [0.945, 9.273, 9.82], [2.726, 9.981, 11.691], [4.219, 4.968, 6.128], [0.316, 3.51, 15.036], [3.365, 1.855, 9.097], [5.075, 6.06, 10.155], [9.087, 1.629, 14.607], [7.697, 0.242, 5.652], [3.936, 10.467, 12.673], [8.454, 5.959, 6.008], [8.7, 0.348, 11.429], [1.055, 6.15, 11.083], [6.459, 5.869, 10.995], [3.634, 6.554, 7.99], [2.22, 6.694, 5.825], [2.456, 2.316, 10.303], [1.938, 1.7, 6.74], [7.77, 4.581, 5.418], [6.352, 8.117, 5.912], [4.83, 7.526, 5.767], [10.188, 6.367, 10.16], [5.828, 0.47, 10.373], [7.728, 5.584, 10.02], [3.028, 2.708, 6.039], [8.909, 8.805, 8.88], [9.092, 5.642, 9.122], [8.655, 2.882, 6.935], [9.222, 1.952, 9.349], [3.969, 9.371, 13.875], [1.043, 5.146, 12.37], [5.456, 10.281, 11.858], [8.41, 1.762, 10.745], [7.491, 9.409, 8.295], [9.236, 10.458, 5.208], [0.541, 7.594, 7.726], [2.12, 8.788, 10.829], [6.641, 9.567, 5.18], [3.904, 3.24, 8.387], [10.012, 4.357, 8.757], [6.666, 9.734, 9.675], [6.643, 8.289, 7.494], [3.641, 6.573, 9.589], [7.393, 3.553, 12.749], [7.31, 0.132, 16.012], [7.672, 0.173, 7.286], [0.746, 2.106, 12.89], [0.144, 10.117, 7.493], [0.609, 8.67, 5.325], [5.844, 3.1, 6.624], [0.024, 8.908, 8.574], [0.727, 7.261, 6.126], [7.322, 1.73, 5.1], [0.159, 1.978, 14.349], [7.19, 6.73, 15.838], [2.377, 5.706, 10.191], [1.306, 0.767, 5.568], [0.179, 10.134, 5.863], [3.47, 8.341, 15.026], [0.671, 2.4, 7.541], [2.771, 9.116, 16.306], [3.73, 6.478, 6.392], [7.495, 7.1, 5.366], [4.516, 0.836, 9.623], [7.357, 3.101, 6.006], [5.126, 5.437, 21.278], [2.733, 0.196, 19.048], [7.531, 7.158, 24.472], [1.138, 3.743, 20.757], [7.863, 10.453, 18.994], [8.679, 1.908, 24.9], [9.13, 4.673, 16.924], [9.005, 3.66, 23.087], [7.598, 2.234, 17.808], [5.262, 0.328, 19.479], [3.429, 5.405, 24.897], [1.031, 3.656, 22.894], [0.992, 8.908, 24.852], [1.285, 0.193, 20.777], [9.211, 1.731, 19.126], [8.68, 8.906, 24.9], [6.554, 3.667, 20.843], [6.28, 3.66, 22.887], [3.964, 8.994, 19.574], [3.933, 2.054, 19.554], [1.178, 7.135, 20.725], [7.531, 3.658, 24.473], [3.435, 8.912, 24.896], [6.238, 8.91, 24.841], [4.871, 8.91, 23.367], [2.64, 3.74, 19.098], [10.122, 8.909, 23.378], [3.434, 1.909, 24.896], [5.25, 7.128, 19.381], [3.75, 3.658, 23.079], [8.526, 3.114, 11.656], [9.781, 8.772, 16.969], [5.176, 8.972, 21.225], [3.755, 7.159, 23.087], [7.734, 7.438, 18.347], [4.87, 1.91, 23.366], [7.534, 0.157, 24.473], [0.99, 1.91, 24.855], [10.122, 1.909, 23.379], [2.284, 3.657, 24.477], [6.694, 0.092, 20.841], [10.442, 0.004, 19.236], [9.003, 7.162, 23.082], [6.234, 5.409, 24.844], [2.284, 7.158, 24.478], [6.281, 7.157, 22.885], [1.033, 7.161, 22.893], [2.263, 2.675, 16.633], [3.754, 0.161, 23.08], [10.489, 5.442, 21.289], [7.672, 1.966, 20.63], [2.289, 0.158, 24.478], [2.41, 8.941, 20.941], [3.907, 5.419, 19.537], [1.731, 5.284, 16.655], [10.354, 1.84, 21.165], [5.128, 1.987, 21.284], [0.986, 5.413, 24.845], [7.733, 8.741, 20.811], [8.676, 5.411, 24.896], [4.868, 5.408, 23.369], [8.894, 6.629, 16.756], [6.238, 1.911, 24.84], [10.34, 8.805, 21.152], [7.63, 5.323, 20.594], [6.656, 6.996, 20.83], [2.417, 5.487, 20.889], [9.007, 0.158, 23.087], [1.033, 0.157, 22.898], [6.282, 0.158, 22.887], [9.201, 8.804, 19.294], [10.118, 5.412, 23.372], [4.627, 1.884, 17.441], [4.799, 7.451, 15.38], [7.938, 4.632, 13.884], [0.49, 3.684, 17.225], [6.785, 1.752, 10.402], [10.335, 3.524, 19.197], [2.38, 1.946, 20.903], [7.663, 3.065, 15.585], [6.275, 0.658, 17.606], [2.318, 7.245, 14.683], [2.49, 3.027, 12.293], [3.738, 1.47, 13.078], [0.716, 0.567, 15.071], [0.047, 7.244, 18.943], [6.086, 5.841, 14.158], [6.735, 2.406, 13.606], [1.437, 7.46, 17.098], [3.074, 4.434, 14.423], [1.392, 7.625, 11.707], [4.368, 5.65, 17.479], [10.325, 1.728, 17.334], [5.199, 3.738, 19.375], [8.652, 9.061, 13.974], [5.665, 4.189, 15.565], [2.723, 7.332, 18.996], [5.759, 7.277, 17.299], [7.623, 9.204, 12.183], [5.195, 9.112, 17.683], [1.255, 5.473, 14.475], [9.164, 10.164, 15.437], [3.804, 4.011, 16.308], [1.873, 0.638, 16.938], [10.344, 6.629, 15.382]]}, "structure_after_r2SCAN": {"cell_angstrom": [10.5, 10.5, 30.0], "elements": "O O O O Si O Si O O O O O Si O O Si Si Si O Si Si O O O Si O Si O O Si O O O Si O O O O O Si Si O O Si O O O O O Si Si O O O O O O Si Si O Si O O O Si Si O O Si O O Si O O Hf Hf O O O O O O O O O Hf Hf O Hf O Hf Hf Hf Hf O O Hf O Hf O O O O O O O O Hf Hf O Hf Hf Hf O O O Hf O O O O O O Hf O Hf O O O O O O Hf Hf O O O Hf O O O O Hf Hf O O O Zr O O O Dy Zr O Dy O O O Dy O Dy O O O O O O O O Zr Dy O Zr Zr Zr Dy O", "tags": "101100001101111010111001000011101101111100010001011101000000111001010010112112121122211212111222212212111212222211222221211211111212212111122212111111111111111111111111111111111", "positions_angstrom": [[3.391, 8.099, 10.048], [8.443, 6.073, 7.641], [6.26, 4.574, 11.961], [6.691, 7.09, 11.974], [9.724, 2.888, 8.122], [2.887, 0.908, 7.827], [4.263, 3.494, 6.795], [10.034, 6.24, 5.631], [0.956, 9.267, 9.809], [2.742, 9.992, 11.643], [4.219, 4.968, 6.128], [0.398, 3.428, 14.81], [3.355, 1.857, 9.078], [5.05, 6.022, 10.139], [9.048, 1.684, 14.36], [7.697, 0.242, 5.652], [3.964, 10.489, 12.6], [8.454, 5.959, 6.008], [8.682, 0.348, 11.403], [1.039, 6.152, 11.036], [6.447, 5.849, 10.948], [3.634, 6.554, 7.99], [2.22, 6.694, 5.825], [2.402, 2.303, 10.235], [1.938, 1.7, 6.74], [7.77, 4.581, 5.418], [6.352, 8.117, 5.912], [4.83, 7.526, 5.767], [10.169, 6.394, 10.135], [5.846, 0.508, 10.339], [7.714, 5.571, 9.98], [3.028, 2.708, 6.039], [8.906, 8.806, 8.886], [9.086, 5.638, 9.109], [8.655, 2.882, 6.935], [9.245, 1.939, 9.334], [4.011, 9.391, 13.786], [1.002, 5.122, 12.292], [5.48, 10.302, 11.808], [8.426, 1.764, 10.723], [7.491, 9.409, 8.295], [9.236, 10.458, 5.208], [0.541, 7.594, 7.726], [2.13, 8.783, 10.814], [6.641, 9.567, 5.18], [3.904, 3.24, 8.387], [10.012, 4.357, 8.757], [6.652, 9.75, 9.649], [6.643, 8.289, 7.494], [3.631, 6.565, 9.579], [7.406, 3.571, 12.708], [7.231, 0.466, 15.742], [7.672, 0.173, 7.286], [0.724, 1.984, 12.662], [0.144, 10.117, 7.493], [0.609, 8.67, 5.325], [5.844, 3.1, 6.624], [0.024, 8.908, 8.574], [0.727, 7.261, 6.126], [7.322, 1.73, 5.1], [0.128, 1.914, 14.118], [7.394, 6.746, 15.859], [2.356, 5.706, 10.151], [1.306, 0.767, 5.568], [0.179, 10.134, 5.863], [3.572, 8.297, 14.88], [0.671, 2.4, 7.541], [2.777, 8.972, 16.162], [3.73, 6.478, 6.392], [7.495, 7.1, 5.366], [4.513, 0.872, 9.62], [7.357, 3.101, 6.006], [5.258, 5.479, 21.039], [2.815, 0.213, 18.824], [7.63, 7.209, 24.214], [1.229, 3.791, 20.507], [7.935, 10.509, 18.795], [8.778, 1.959, 24.641], [9.199, 4.626, 16.752], [9.104, 3.71, 22.828], [7.539, 2.347, 17.786], [5.304, 0.401, 19.272], [3.527, 5.455, 24.639], [1.13, 3.706, 22.636], [1.091, 8.958, 24.594], [1.379, 0.236, 20.529], [9.222, 1.778, 18.965], [8.779, 8.957, 24.642], [6.615, 3.706, 20.577], [6.378, 3.711, 22.629], [4.047, 9.056, 19.384], [3.968, 2.115, 19.303], [1.257, 7.172, 20.49], [7.63, 3.709, 24.215], [3.533, 8.962, 24.638], [6.337, 8.96, 24.583], [4.969, 8.961, 23.108], [2.723, 3.815, 18.88], [10.221, 8.96, 23.119], [3.532, 1.96, 24.637], [5.316, 7.158, 19.177], [3.849, 3.709, 22.82], [8.536, 3.118, 11.623], [9.524, 9.021, 16.864], [5.275, 9.032, 20.98], [3.854, 7.21, 22.828], [7.823, 7.397, 18.387], [4.969, 1.961, 23.108], [7.633, 0.208, 24.215], [1.088, 1.961, 24.596], [10.221, 1.96, 23.12], [2.383, 3.708, 24.218], [6.772, 0.121, 20.615], [10.588, 0.087, 18.932], [9.102, 7.212, 22.823], [6.333, 5.46, 24.586], [2.383, 7.209, 24.219], [6.38, 7.208, 22.627], [1.132, 7.212, 22.634], [2.214, 2.355, 16.609], [3.853, 0.212, 22.821], [10.567, 5.502, 20.994], [7.741, 1.99, 20.485], [2.388, 0.209, 24.22], [2.512, 9.016, 20.761], [3.99, 5.462, 19.378], [1.918, 4.985, 16.42], [10.418, 1.856, 20.931], [5.161, 2.084, 21.024], [1.085, 5.464, 24.587], [7.835, 8.826, 20.635], [8.775, 5.462, 24.638], [4.966, 5.459, 23.11], [9.123, 6.579, 16.832], [6.337, 1.962, 24.582], [10.448, 8.841, 20.84], [7.74, 5.325, 20.364], [6.818, 7.032, 20.541], [2.507, 5.5, 20.729], [9.106, 0.209, 22.829], [1.131, 0.208, 22.639], [6.38, 0.208, 22.629], [9.255, 8.887, 19.034], [10.217, 5.462, 23.114], [4.724, 2.054, 17.19], [4.985, 7.539, 15.232], [8.034, 4.624, 13.822], [0.54, 3.507, 16.97], [6.806, 1.779, 10.337], [10.452, 3.477, 18.946], [2.44, 1.997, 20.654], [7.659, 3.048, 15.514], [6.278, 0.757, 17.416], [2.583, 7.066, 14.48], [2.469, 2.989, 12.217], [3.771, 1.49, 12.995], [0.602, 0.488, 14.875], [0.138, 7.245, 18.539], [6.322, 5.972, 14.11], [6.674, 2.476, 13.563], [1.887, 7.101, 16.976], [3.054, 4.235, 14.246], [1.399, 7.613, 11.684], [4.229, 5.802, 17.265], [10.074, 1.704, 17.035], [5.258, 3.816, 19.105], [8.476, 8.974, 13.906], [5.675, 4.335, 15.475], [2.795, 7.339, 18.962], [5.852, 7.289, 17.144], [7.583, 9.174, 12.067], [5.33, 9.146, 17.509], [1.365, 5.385, 14.346], [9.045, 10.226, 15.254], [3.85, 3.887, 16.164], [1.51, 0.367, 16.888], [10.654, 6.64, 15.545]]}, "notes_on_the_results": {"known_limit": "Where our DFT code holds a lanthanide's 4f shell in the core, it uses pslibrary's PAW files with an added f projector. That projector was set by agreement with VASP, so a repeat in VASP isn't wholly independent. "}, "run_times": ["melt and quench of 2 cells with the learned potential PET-MAD, 64 runs (177 atoms): 2,281 to 5,021 s each on 4 vCPUs (AMD EPYC, Intel Xeon).", "r²SCAN relaxation in our DFT code, 128 runs (177 atoms): 111 to 1,542 s each on 16 vCPUs (AMD EPYC, Intel Xeon).", "HSE06 single point in our DFT code, 4 runs (177 atoms): 526 to 774 s each on 16 vCPUs (AMD EPYC)."]}